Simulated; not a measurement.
{"material": "amorphous Si₅₄H₄₆ at 1.704 g/cm³", "family": "covalent amorphous films", "design": {"base": "Si", "second": "H", "second_percent": 46, "third": null, "third_percent": 0, "fourth": null, "fourth_percent": 0, "packing": 83}, "nominal_atomic_percent": {"H": 46.0, "Si": 54.0}, "method": "One cell of this glass, which learned potentials quenched from the melt and DFT then relaxed. One cell's values scatter about the glass's. Springs hindered gas molecules from forming while it was hot, and where there is Si they also hinder any O from bonding to C or H. The density is an input. So fast a quench leaves far more dangling bonds than a real film has, and the composition may really crystallise or unmix. VASP then calculated the cells in r²SCAN+rVV10 at one k-point, without spin. A cell counts as relaxed if no force is over 0.15 eV/Å. A learned potential proposes how the ions follow a strain or a field, and directions in which it slides are pinned. That can leave one cell's modulus a fifth too high. The moduli are Voigt's averages, an upper bound. Neighbours are counted within 0.4 Å of the sum of their covalent radii but not across four-membered rings, and their means are over the atoms other than hydrogen. The mean bond length averages each kind of bond's median, and leaves out bonds to hydrogen. The formation energy is from the elements' crystals and molecules, whose runs had their own cutoff and k-meshes, with no correction. The electrons' responses are plain r²SCAN's. The spectrum is of independent electrons on a finer mesh, with the empty bands raised by HSE06's shift. The index is at 633 nm, from ε∞ in a finite field, with that spectrum's dispersion. A defect's absorption can pull a cell's index below √ε∞.", "check_against_measurements": {"summary": "Against measurements on deposited films, at their measured densities, this method's mean error, and its root-mean-square error in a change, were: Young's modulus 15% high and 31% (9 cases, and 4 with no value); index 31% high and 76% (10 cases, and 7 with no value); dielectric constant κ 4% low and 23% (13 cases, and 1 with no value). Over amorphous materials of all sorts, they were 1% high and 2% for 50 bond lengths, and 1% high and 13% for 53 coordination numbers. The index did no better than predicting no change. No formation energy or thermal conductivity was compared.", "properties": {"Young's modulus": {"bar": "missed, with an error in a change of 31%, against a bar of 22% and 143% for predicting no change", "least_change_taken_as_resolved": "37%"}, "dielectric constant κ": {"bar": "missed, with an error in a change of 23%, against a bar of 15% and 40% for predicting no change", "least_change_taken_as_resolved": "27%"}, "mean bond length": {"bar": "missed, with an error in a change of 2.7% among films, against a bar of 2% and 22% for predicting no change", "least_change_taken_as_resolved": "4%"}, "mean coordination number": {"bar": "missed, with an error in a change of 13% (15% among films), against a bar of 10% and 69% for predicting no change", "least_change_taken_as_resolved": "17%"}}, "failed": {"refractive index": "an error in a change of 76%, against a bar of 3.5% and 18% for predicting no change"}}, "atoms_in_the_cell": {"H": 68, "Si": 80}, "density_g_per_cm3": 1.704, "youngs_modulus_gpa": 39.241, "mean_coordination": 3.988, "mean_bond_length_angstrom": 2.355, "formation_energy_ev_per_atom": 0.152, "pressure_gpa": -0.217, "bulk_modulus_gpa": 27.257, "shear_modulus_gpa": 15.571, "hse06_gap_between_levels_at_gamma_ev": 0.175, "failures": ["It gave no response to a field. Its gap in r²SCAN is under 0.25 eV, which is too narrow for a finite field."], "structure_from_the_learned_potential": {"cubic_cell_side_angstrom": 13.116, "positions_angstrom": {"H": [[4.746, 8.774, 6.314], [6.759, 4.431, 7.368], [9.641, 11.897, 4.811], [8.219, 1.472, 1.772], [9.656, 1.977, 3.573], [1.313, 10.937, 5.899], [8.228, 13.086, 0.836], [6.112, 2.653, 1.012], [2.103, 11.729, 3.33], [12.285, 11.942, 5.614], [2.526, 9.542, 6.294], [4.446, 10.097, 3.367], [3.812, 3.049, 5.73], [7.847, 6.65, 11.326], [3.679, 10.298, 10.805], [12.233, 4.608, 4.114], [11.197, 7.618, 9.414], [9.718, 6.028, 7.656], [0.953, 4.513, 5.383], [11.894, 0.668, 3.856], [3.97, 7.927, 4.273], [1.284, 5.151, 11.101], [2.937, 4.24, 11.882], [4.345, 7.588, 9.643], [1.067, 2.047, 1.669], [6.532, 7.102, 6.596], [4.796, 7.663, 11.373], [10.077, 2.008, 0.258], [10.697, 0.56, 1.787], [2.986, 12.136, 10.29], [3.033, 6.439, 8.092], [12.136, 9.031, 6.381], [0.39, 9.308, 4.71], [1.561, 2.658, 9.289], [5.582, 1.442, 6.905], [8.072, 10.344, 9.726], [2.283, 6.259, 4.007], [1.915, 6.269, 12.881], [2.477, 4.068, 3.101], [5.388, 6.055, 8.369], [7.132, 11.318, 4.617], [6.319, 9.659, 1.478], [10.324, 10.561, 3.021], [2.595, 1.322, 6.311], [8.047, 0.537, 4.802], [8.626, 3.426, 8.508], [12.167, 3.116, 0.58], [10.553, 3.511, 4.738], [10.872, 10.984, 6.822], [1.551, 4.738, 7.652], [6.683, 9.289, 7.557], [9.863, 5.779, 4.889], [4.319, 0.757, 4.56], [8.178, 7.606, 8.276], [8.656, 10.598, 7.674], [6.65, 5.824, 4.874], [4.723, 12.123, 6.482], [5.464, 11.747, 2.29], [3.754, 2.443, 2.992], [6.989, 2.436, 5.475], [8.618, 4.173, 0.191], [7.871, 5.659, 9.228], [1.418, 1.22, 4.197], [1.557, 6.68, 6.221], [11.91, 6.24, 6.684], [6.464, 9.115, 4.163], [2.249, 3.542, 0.906], [1.969, 8.283, 11.492]], "Si": [[0.439, 10.944, 12.146], [8.794, 8.094, 0.836], [2.749, 12.685, 8.93], [6.73, 12.806, 11.39], [4.054, 4.518, 5.833], [13.01, 2.552, 8.967], [4.709, 7.467, 1.264], [7.638, 10.038, 4.043], [5.49, 3.878, 0.424], [11.91, 4.594, 9.428], [11.662, 4.443, 1.035], [13.052, 9.179, 3.303], [9.707, 0.384, 8.759], [1.304, 0.998, 5.658], [0.155, 6.044, 10.707], [0.706, 0.647, 1.334], [6.655, 2.803, 4.073], [7.47, 8.129, 7.082], [5.455, 8.51, 12.401], [3.003, 1.176, 11.918], [11.638, 10.273, 0.185], [9.601, 6.989, 4.056], [8.26, 6.301, 2.213], [1.824, 8.74, 1.984], [8.076, 11.833, 0.047], [8.16, 2.073, 8.939], [7.748, 10.048, 1.643], [6.299, 3.735, 11.322], [0.457, 12.064, 6.327], [0.514, 12.0, 8.686], [11.592, 5.99, 12.404], [6.043, 1.419, 8.326], [11.673, 10.869, 2.455], [0.007, 10.034, 9.946], [4.143, 10.482, 12.208], [11.903, 0.062, 2.495], [7.665, 1.865, 11.22], [10.243, 4.432, 11.11], [8.038, 5.16, 10.613], [3.007, 1.835, 9.679], [1.874, 5.236, 6.284], [10.824, 9.507, 6.903], [4.83, 1.481, 3.356], [2.391, 12.218, 1.942], [9.85, 2.174, 11.919], [2.22, 10.397, 0.43], [1.3, 8.074, 10.177], [2.486, 6.706, 1.062], [5.353, 4.709, 7.764], [4.719, 12.775, 12.522], [8.56, 2.531, 2.748], [10.643, 1.134, 6.789], [3.157, 7.745, 8.783], [5.688, 4.931, 4.17], [12.674, 5.333, 2.897], [11.619, 7.411, 2.85], [10.997, 5.32, 7.418], [0.845, 0.196, 12.149], [4.654, 12.884, 1.761], [12.786, 0.555, 10.165], [4.418, 11.512, 7.813], [10.639, 0.22, 10.858], [8.252, 12.025, 7.726], [9.998, 11.34, 12.011], [3.27, 3.295, 12.982], [3.696, 9.348, 7.185], [6.293, 12.308, 9.017], [4.908, 3.144, 9.43], [7.776, 8.229, 11.914], [3.893, 8.763, 3.049], [9.017, 12.942, 5.663], [9.104, 9.705, 10.579], [9.039, 8.769, 5.481], [10.973, 9.087, 9.253], [12.732, 2.202, 6.672], [10.776, 3.373, 6.193], [5.961, 5.666, 1.965], [9.336, 4.357, 1.498], [1.873, 5.402, 2.861], [11.097, 7.967, 0.572]]}}, "structure_relaxed_by_dft": {"cubic_cell_side_angstrom": 13.116, "positions_angstrom": {"H": [[4.664, 8.582, 6.432], [6.739, 4.393, 7.325], [9.535, 11.895, 4.812], [8.065, 1.604, 1.669], [9.59, 1.886, 3.487], [1.564, 11.003, 5.927], [8.201, 0.032, 0.885], [6.05, 2.653, 1.046], [2.061, 11.761, 3.274], [12.475, 11.875, 5.513], [2.445, 9.387, 6.682], [4.479, 10.123, 3.401], [3.847, 3.032, 5.614], [7.826, 6.682, 11.362], [3.752, 10.297, 10.789], [12.258, 4.591, 4.09], [11.155, 7.654, 9.441], [9.645, 6.059, 7.585], [0.965, 4.458, 5.254], [11.894, 0.684, 3.846], [3.937, 7.941, 4.283], [1.25, 5.154, 11.099], [3.01, 4.27, 11.767], [4.188, 7.143, 9.9], [1.041, 2.092, 1.67], [6.886, 6.861, 6.833], [4.833, 7.756, 11.399], [10.062, 2.053, 0.247], [10.673, 0.528, 1.762], [2.873, 12.077, 10.425], [2.81, 6.326, 8.175], [12.206, 9.063, 6.439], [0.419, 9.321, 4.706], [1.483, 2.697, 9.12], [5.615, 1.373, 6.872], [8.105, 10.467, 9.766], [2.3, 6.297, 3.958], [1.956, 6.305, 12.837], [2.535, 4.1, 3.028], [5.326, 6.053, 8.279], [6.969, 11.139, 4.708], [6.341, 9.71, 1.476], [10.326, 10.545, 3.006], [2.617, 1.449, 6.416], [7.907, 0.526, 4.873], [8.663, 3.354, 8.529], [12.159, 3.109, 0.552], [10.367, 3.507, 4.713], [10.94, 11.054, 6.822], [1.487, 4.662, 7.562], [6.632, 9.173, 7.485], [9.902, 5.77, 4.85], [4.334, 0.79, 4.558], [8.373, 7.869, 8.446], [8.648, 10.534, 7.64], [6.624, 5.936, 4.874], [4.663, 11.939, 6.6], [5.455, 11.769, 2.336], [3.747, 2.48, 2.969], [7.003, 2.492, 5.471], [8.636, 4.196, 0.174], [7.791, 5.652, 9.236], [1.59, 1.279, 4.203], [1.536, 6.639, 6.149], [11.85, 6.299, 6.644], [6.583, 8.874, 4.083], [2.166, 3.606, 0.777], [1.846, 8.292, 11.592]], "Si": [[0.442, 10.988, 12.122], [8.8, 8.148, 0.825], [2.764, 12.599, 9.031], [6.755, 12.791, 11.415], [4.035, 4.503, 5.79], [12.99, 2.606, 8.845], [4.74, 7.518, 1.262], [7.627, 9.959, 4.073], [5.464, 3.878, 0.416], [11.851, 4.602, 9.371], [11.674, 4.444, 1.013], [13.082, 9.193, 3.296], [9.738, 0.29, 8.758], [1.392, 1.07, 5.663], [0.098, 6.018, 10.693], [0.683, 0.697, 1.295], [6.653, 2.875, 4.075], [7.614, 8.099, 7.184], [5.505, 8.597, 12.429], [3.034, 1.192, 11.891], [11.671, 10.279, 0.193], [9.64, 7.001, 4.047], [8.28, 6.341, 2.197], [1.849, 8.79, 1.954], [8.101, 11.884, 0.102], [8.18, 1.993, 8.914], [7.777, 10.092, 1.672], [6.287, 3.696, 11.308], [0.61, 12.086, 6.284], [0.526, 12.025, 8.649], [11.542, 5.979, 12.375], [6.049, 1.391, 8.301], [11.685, 10.874, 2.463], [13.112, 10.068, 9.929], [4.169, 10.527, 12.207], [11.898, 0.073, 2.481], [7.68, 1.848, 11.201], [10.188, 4.456, 11.052], [7.982, 5.183, 10.635], [3.026, 1.78, 9.643], [1.836, 5.186, 6.207], [10.881, 9.572, 6.91], [4.833, 1.532, 3.356], [2.386, 12.277, 1.901], [9.853, 2.209, 11.9], [2.231, 10.452, 0.394], [1.232, 8.064, 10.243], [2.514, 6.758, 1.019], [5.329, 4.677, 7.726], [4.744, 12.803, 12.542], [8.523, 2.561, 2.708], [10.598, 1.123, 6.776], [3.112, 7.544, 8.965], [5.685, 5.007, 4.176], [12.71, 5.32, 2.874], [11.656, 7.407, 2.827], [10.936, 5.352, 7.355], [0.851, 0.252, 12.109], [4.672, 12.913, 1.78], [12.793, 0.617, 10.108], [4.426, 11.367, 7.967], [10.667, 0.246, 10.874], [8.243, 11.965, 7.748], [10.038, 11.403, 12.072], [3.246, 3.339, 12.91], [3.723, 9.174, 7.42], [6.308, 12.28, 9.06], [4.917, 3.113, 9.418], [7.791, 8.316, 11.895], [3.913, 8.793, 3.061], [8.935, 12.947, 5.687], [9.125, 9.803, 10.617], [9.102, 8.777, 5.505], [10.961, 9.133, 9.269], [12.67, 2.144, 6.559], [10.764, 3.388, 6.139], [5.969, 5.684, 1.944], [9.351, 4.386, 1.486], [1.913, 5.432, 2.808], [11.102, 7.965, 0.557]]}}, "run_times": ["melt and quenches on learned NEPs in LAMMPS, and an anneal on PET-MAD-S 1.6, 6 runs (147 to 148 atoms): 4,456 to 7,806 s each on 4 vCPUs (AMD EPYC, Intel Xeon).", "r²SCAN+rVV10 relaxation in VASP, 6 runs (147 to 148 atoms): 428 to 854 s each on 16 vCPUs (AMD EPYC, Intel Xeon).", "r²SCAN response to a field in VASP, 3 runs (147 to 148 atoms): 809 to 2,265 s each on 16 vCPUs (AMD EPYC, Intel Xeon).", "r²SCAN+rVV10 force constants in VASP, 3 runs (147 to 148 atoms): 409 to 632 s each on 16 vCPUs (AMD EPYC, Intel Xeon).", "r²SCAN+rVV10 elastic constants in VASP, 6 runs (147 to 148 atoms): 664 to 1,122 s each on 16 vCPUs (AMD EPYC, Intel Xeon).", "HSE06 levels in VASP, 4 runs (147 to 148 atoms): 75 to 595 s each on 16 vCPUs (AMD EPYC, Intel Xeon).", "r²SCAN optical spectrum in VASP, 4 runs (147 to 148 atoms): 361 to 608 s each on 16 vCPUs (AMD EPYC).", "r²SCAN response to a field in VASP, with no result: 84 s on 16 vCPUs (AMD EPYC)."]}